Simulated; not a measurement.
{"formula": "NiS2", "space_group": "Pa-3", "property": "altermagnetism and spin splitting", "method": {"name": "r²SCAN", "program": "dft", "known_error": "Its classing of a given order agreed with a second analysis for all 137 antiferromagnets in our tests, so it is as sure as the calculated order and structure."}, "notes": ["In the calculated order, spins are opposed in half of the Ni–Ni pairs at 4.03 Å and in all at 5.69 Å. The real crystal's pattern can be another.", "The remaining notes are on the crystal's structure and ground state.", "r²SCAN's large moments can open a gap in a chalcogenide or pnictide of Fe, Co or Ni that is really a metal, as FeSe is, though a real gap may also be over twice as wide.", "r²SCAN can choose the wrong magnetic order, or give one to a crystal that really has none."], "caution": "The crystal's structure or ground state is in some doubt; see the notes after the results.", "structure": {"cell": {"a": 5.695}, "sites": [["Ni", "4a", 0, 0, 0], ["S", "8c", 0.3953, 0.3953, 0.3953]], "relaxed_in": "r²SCAN", "starting_structure": "a measured one from the Crystallography Open Database"}, "values": {"is_altermagnet": false, "largest_spin_moment_within_a_sphere_μB": 1.31, "best_other_order_less_best_altermagnet_meV_per_magnetic_atom": -13}, "measured": ["Measured: ordered moment 1.17 μB (for Ni, 4.2 K, neutron powder diffraction).", "Measured: ordered moment 1.2 μB (pyrite, for Ni, antiferromagnetic moment).", "Measured: ordered moment 1.17 μB (for Ni)."], "ground_state": {"method": "r²SCAN", "program": "dft", "energy_above_hull_meV_per_atom": 0, "magnetic_order": "antiferromagnetic"}, "notes_on_the_results": {"notes": ["It isn't an altermagnet, since a translation takes one spin's atoms to the other's, which makes the two spins' bands the same at every k-point. Of the orders that were searched, the best altermagnet lies 13 meV per Ni higher.", "The remaining notes are on the crystal's structure and ground state.", "Learned potentials relaxed some other structures of this formula and put them higher, and DFT didn't calculate them, so one may still be lower."]}}